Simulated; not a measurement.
{"formula": "YRhPt", "space_group": "Imma", "property": "orbital make-up of the electronic states", "method": {"name": "r²SCAN, with Löwdin's projections of the states", "program": "our DFT code", "known_error": "In our tests on 61 crystals, our DFT code and VASP agreed within 0.05 eV on a centre and 1 point on a share nine times in ten, but another choice of orbitals often changes a share by 10 to 60% of itself, and typically moves a centre by 0.1 eV, or by 0.3 for an early metal's d and 0.7 for a metal's p."}, "notes": ["Our DFT code projects the states on free atoms' orbitals, made orthogonal by Löwdin's method, and our own script averages over energy, so counts and shares are approximate.", "A shell's centre is the mean energy of the middle 80% of its filled states, over all its element's atoms, and its marks are the means around their 10% and 90% points. Its count includes its share of the bonds, so a formally empty shell has one too.", "Energies are from the Fermi level, and states are counted down to −12 eV, or −17 for Y 4d. A shell may have gaps between its marks, so its centre is a mean and needn't be a level. Weight in a distant band can pull a mark far out, and the centre too.", "Densities of states are of both spins, and are converged to about 5%, except beside narrow peaks and in dips. Those at the Fermi level are averaged over about 0.1 eV, so beside a steep edge they take in its tail.", "The rest of the states lies in shells that aren't named, such as most elements' outer s, or in no orbital, as between the atoms. Most metals' empty p shells aren't projected on, so their neighbours' counts and shares take in part of that weight.", "The d shell of Y is wide enough to take in part of the neighbours' states, so its weight in the filled states and at the Fermi level can be too high.", "These states are calculated without spin–orbit coupling, which would split Pt 5d."], "values": {"filled_shells": {"Y 4d": {"electrons_per_atom": 2.1, "centre_eV": -2.91, "lower_mark_eV": -5.4, "upper_mark_eV": -0.5}, "Rh 4d": {"electrons_per_atom": 8.3, "centre_eV": -2.58, "lower_mark_eV": -4.9, "upper_mark_eV": -0.8}, "Pt 5d": {"electrons_per_atom": 8.9, "centre_eV": -3.86, "lower_mark_eV": -5.5, "upper_mark_eV": -1.5}}, "states_at_the_fermi_level_per_eV_per_atom": 0.77, "mean_states_per_eV_per_atom_in_ranges_from_the_fermi_level": {"−1.5 to 0 eV": 0.84, "−0.3 to 0 eV": 0.64, "0 to 0.3 eV": 0.86, "0 to 1.5 eV": 0.64}, "shares_at_the_fermi_level_percent": {"Rh 4d": 36, "Y 4d": 25, "Pt 5d": 20, "the rest": 19}, "states_at_the_fermi_level_per_eV_per_atom_of_its_element": {"Y 4d": 0.57, "Rh 4d": 0.84, "Pt 5d": 0.47}}, "structure": {"cell": {"a": 5.341, "b": 5.358, "c": 7.581}, "sites": [["Y", "4e", 0, 0.25, 0.6241], ["Rh", "4c", 0.25, 0.25, 0.25], ["Pt", "4a", 0, 0, 0]], "relaxed_in": "r²SCAN", "starting_structure": "a calculated one from the Open Quantum Materials Database"}, "ground_state": {"method": "r²SCAN", "program": "our DFT code", "energy_above_hull_meV_per_atom": 11, "magnetic_order": "none"}, "notes_on_the_results": {"notes": ["Within 1.5 eV of the Fermi level the density of states, per eV and atom and averaged over about 0.1 eV, is highest (1.43) at −1.45 eV. Within 1.5 eV of the Fermi level it is lowest (0.39) at +1.15 eV."]}, "run_times": {"this_property": ["Our DFT code, r²SCAN single point with density of states (6 atoms, 9×9×9 k-mesh, 17×17×17 k-mesh for the density of states): 22 s on 16 vCPUs (AMD EPYC)."]}}